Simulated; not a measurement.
{"formula": "CaLaInSn", "space_group": "Pmmm", "property": "optical response and colour of a metal", "method": {"name": "r²SCAN", "program": "dft", "known_error": "In our tests on 21 metals, its reflectance near 633 nm missed the measured one by 4 percentage points in the median, but by 19 to 28 in copper, TiN and AuAl₂, and in an earlier test by 38 in VN."}, "notes": ["The spectrum is that of independent particles, without local fields or spin–orbit coupling. The free electrons' damping isn't calculated, but taken as 0.1 eV. The transitions between bands are smeared by 0.1 eV, and their lifetimes, which would smooth peaks and dips, are left out.", "A reflectance is a flat surface's at normal incidence, and the colour is that of its mirror reflection in daylight. They and ε are means over polarisations. The film is free-standing and has that mean ε, and the sunlight is AM1.5G. The sphere is far smaller than the wavelength, and a value for a range is a mean over photon energy.", "r²SCAN misplaces the f levels of La, so the transitions from or to them are unreliable.", "The lowest plasmon is taken as the first energy at which ε₁ rises through zero with an ε₂ under 2, or under 5 if that zero is sharp. The strongest peak of energy loss can lie far higher. Over 8 eV ε₁ often grazes zero, so the plasmon can be many eV wide, and another zero could have counted. Its energy hasn't been tested against measurement."], "structure": {"cell": {"a": 4.546, "b": 5.067, "c": 5.123}, "sites": [["Ca", "1a", 0, 0, 0], ["La", "1g", 0, 0.5, 0.5], ["In", "1f", 0.5, 0.5, 0], ["Sn", "1d", 0.5, 0, 0.5]], "relaxed_in": "r²SCAN", "starting_structure": "a calculated one from the Alexandria database"}, "values": {"unscreened_plasma_energy_of_free_electrons_eV": 3.7, "least_unscreened_plasma_energy_over_polarisations_eV": 3.51, "polarisation_of_plasmon_and_onset": "none, as they are those of the mean ε", "lowest_plasmon_eV": 11.9, "interband_onset_eV": null, "reflectance_percent": {"450 nm": 49, "550 nm": 55, "633 nm": 56, "650 nm": 56}, "permittivity_at_633_nm": {"ε1": -3.3, "ε2": 18}, "interband_ε2": {"0.5 eV": 73, "0.75 eV": 31, "1 eV": 20, "1.25 eV": 21, "1.5 eV": 19, "2 eV": 17, "3 eV": 11, "5 eV": 6.2}, "plasmonic_quality_−ε1/ε2_at_633_nm": 0.18, "colour_CIELAB": {"L*": 79, "a*": -1, "b*": 5, "C*": 5}, "sunlight_absorbed_by_an_opaque_piece_percent": 42, "daylight_through_a_10_nm_film_percent": 28, "width_of_hyperbolic_range_eV": 0.0, "absorption_of_a_small_sphere_in_water_um2_per_um3": {"400 to 700 nm": 20, "700 to 1350 nm": 6.7}, "mean_interband_ε2_from_800_to_2500_nm": 29}, "ground_state": {"method": "r²SCAN", "program": "dft", "energy_above_hull_meV_per_atom": 94, "magnetic_order": "none"}, "notes_on_the_results": {"notes": ["The free electrons' plasma energy is 3.70 eV (3.5 along a, 3.9 along b and 3.7 along c). With the transitions between bands, the lowest plasmon lies at 11.90 eV, where the mean ε₁ rises through zero and ε₂, with the free electrons' part, is 0.26.", "The mean ε₂ of the transitions between bands is already over 1 at 0.3 eV, the lowest energy that is looked at, so no onset is given. A clear window, in which it stays under 1 just above the plasmon, is looked for only where the plasmon lies under 5 eV.", "At 633 nm, by axis, ε is 0.43 + 17i along a, −5.2 + 16i along b and −5.1 + 22i along c. Depending on the polarisation, it reflects 50% along a, 57% along b and 60% along c, a contrast of 9 points by the unrounded values.", "The absorption of a small sphere of it in water has no strong, clear peak between 0.5 and 5 eV, but rises to 83 μm² per μm³ by 5 eV. The sphere's plasmon needs ε₁ near −3.5 and a small ε₂.", "From 1.14 eV to 2.10 eV, ε₁ is negative for one polarisation and positive for another, and that is the widest of several such stretches. But to count as hyperbolic it has to be larger in size than ε₂ in both, and no such range is 0.05 eV wide. Within that stretch it comes nearest at 1.60 eV, where ε is 1.1 + 19i along a, −4.4 + 18i along b and 0.20 + 22i along c."]}, "run_times": {"this_property": ["r²SCAN single point with independent-particle optics (4 atoms, 490 k-points, 245-point k-mesh for the optics, 76 bands, k·p interpolation between the k-points): 50 s on 4 vCPUs (AMD EPYC)."]}}